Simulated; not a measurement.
{"film": "RuAl", "face": "RuAl(110)", "precursor": "Ru(EtCp)2", "co_reactants": ["Al(CH3)3"], "abbreviations": {"EtCpH": "1-ethylcyclopentadiene, C7H10", "EtCp": "ethylcyclopentadienyl, C7H9"}, "about": "A calculated cycle of thermal atomic layer deposition (ALD), in growth on one face of the film itself, so it says nothing of nucleation on another material. Its values are calculated, and use a measurement only where they say so. The precursor and the process may never have been tried, and volatility wasn't calculated. * marks an adsorbed species, (g) a gas and (s) a solid. Formulas show which atoms are joined, and no multiple bonds.", "caveat": "In rev-vdW-DF2's tests of this slab with Cl, CO and an adatom, a finer k-mesh than the energies' moved an energy of adsorption by up to 0.007 eV (0.4%), a wider cell (where the site was the same) by 0.01 eV (0.6%), and more held layers by 0.05 eV (2.7%), where the percentages are of those energies' mean size. The clean slab has no moment in rev-vdW-DF2, but r²SCAN+rVV10 has a magnetic state that is 1 meV an atom lower, which isn't used.", "series": ["Thermal ALD on RuAl(110) with Al(CH3)3, in which the metal's precursor changes", "Thermal ALD on RuAl(110) from Ru(EtCp)2, in which the co-reactant changes", "Thermal ALD from Ru(EtCp)2 and Al(CH3)3, in which the film or its face changes"], "conditions": "Ru(EtCp)2 at 10 Pa for 2 s, then Al(CH3)3 at 100 Pa for 10 s, each followed by 5 s in vacuum. Single Al(CH3)3 units are in equilibrium with larger molecules, which are taken to land as such units with no barrier.", "method": {"slab": "The slab was cut from the crystal at rev-vdW-DF2's lattice (a = 2.993 Å), and is 6.3 Å thick, with its lowest 50% of atoms held and Al and Ru outermost. In rev-vdW-DF2 its surface energy is 42% above that of the lowest face that was tried, (100), at chemical potentials midway between those of the film's equilibria with its two neighbouring solids.", "dft": "Plane-wave PAW DFT in our DFT code. Each adsorbed fragment and each step was calculated alone on a slab about 11 to 14 Å wide. Learned potentials proposed poses and paths, and rev-vdW-DF2 gave the structures and the adsorbates' harmonic vibrations. r²SCAN+rVV10, optB88-vdW and RPBE are single points on those. optB88-vdW is close kin to rev-vdW-DF2, so their agreement shows little. RPBE has no dispersion, and can leave a molecule unbound on those structures, which acts as a false barrier to its landing, so its kinetics means little for bulky precursors.", "network": "The steps were listed by rule: the loss of each ligand, the scissions of small fragments, chosen transfers of H and of ligands, and the ways to volatile products. A step outside that list may be faster. A metal complex or silane that any of our cycles doses is taken only in the pose in which it lands, even where a step makes it on the face. Some have a form that is lower by 0.2 to about 2 eV, so such a step can be far too slow. A larger ligand breaks down only by the one or two routes that a rough search with the learned potential PET-MAD found easiest, and takes H in one order. That choice matters: for one Ru precursor, adding other cycles' carbon fragments cut the growth 7 to 600 times, and the precursor's own deposition thousands of times. The co-reactant by itself runs on all this cycle's steps, which depend on the precursor's ligands, so its own deposit, and whether growth counts as self-limited, can differ greatly between cycles on one face.", "rates": "Harmonic transition-state theory, on the adsorbates' own modes less a saddle's lowest, with those under 50 cm⁻¹ raised to that, and ideal gases with their full entropy. There's no tunnelling, and equivalent paths count once. Diffusion and a molecule's landing in its adsorbed state are assumed to have no barrier. An atom joins or leaves a solid, with no barrier, as a bare adatom. On a flat face a lone one usually lies well above the solid, so the last ligand may leave more easily at a real step or island. A metal atom can also do so with one of the face's O, as at a kink, and in a further run with one halogen. Either can give etching, which may or may not be real. Where DFT's layers of a compound film's own elements, or of Al or Zn, gather into islands, atoms also pass straight between those and the solids, which can speed etching as well as growth, though a step's values are a lone adatom's. Other atoms first have to leave theirs.", "simulation": "Our own mean-field rate equations, with 15 sites a nm² and nothing fitted to measurements, ran from the clean face for up to 100 cycles. Residues can go on building up for thousands, so even a growth that isn't marked as still changing may later fall, or stop. By-products never return, one with a metal, Si or B but no C or H leaves no faster than its vapour pressure in that functional allows (where it isn't also a reactant, and the calculated solids and 100 Pa of O2 can make it up; RPBE's is often many powers of ten above the others', and can give false etching), and the face keeps its structure. In a cycle, residues stay on top and block the face, and a solid that their chemical potentials favour is only noted. The precursor was also run by itself, on the steps that all its cycles on this face share, and once more with its metal's carbides, nitrides, oxides and phosphides free to grow and one atomic layer of the film within reach. Any carbon of its own can also become graphite, with no barrier, in a third such run, and in no other. In those three its own O, and its N except on a nitride, are crowded as its other fragments are. No other solid has a surface of its own, so the model can miss the growth of an oxide that ends a real window. The cycles ended sooner only where they repeated exactly, or were very slow to integrate. Any others are marked as still changing if their deposit varied by over 5% plus 0.005 atoms a nm² in the last 30, unless they swing. A swing's mean can depend on the time steps. The metal and each calculated compound of the film's two elements can grow, with no barrier to nucleation or to mixing, though a bare metal atom reaches a compound only through its pure solid, and one atomic layer of the earlier film can react in each cycle, or in the whole of a reactant's run by itself. Many windows rest on that depth. Bare foreign adatoms that are under 1e-20 a site name no solid, unless the face also holds islands of them, or bare carbon chains.", "crowding": "A fragment's binding weakens as in DFT's layers of it, or of one with the same two or more atoms other than H, and steeply beyond the densest, which a small cell can make too sharp for a large ligand. Any other, and NH3, is raised by the layer's spreading pressure times its van der Waals footprint, and if it's volatile by at most its binding. Any attraction in DFT's layers is left out, unless single atoms gather into islands. A gas with a calculated vapour pressure counts as volatile above 1e-4 Pa, a sharp switch that can itself start or stop the growth. Only this cycle's own layers lend their curves, so another cycle on this face may crowd the same fragment differently. A molecule that may lie on top of the layer takes almost no room, so one that evaporates slowly can pile up past a layer. A metal complex's saddle is raised as its reactants are, and any other by the mean of its two sides. There are no hydrogen bonds between unlike species, so NH3 and H2O are hindered too much. In 5678 of our rev-vdW-DF2 calculations of a fragment or a saddle in a layer of another, made after this rule was chosen, the mean rise was 0.52 eV, and 0.80 eV by this rule, whose mean error was 0.50 eV (77% of the rises' mean size). 40% of those layers were of O, CO, Cl or F, and 75% on pure metals. A full layer can jam, since a step's products need their whole size in it, which can give a false lack of growth. Growth can be very sensitive to those sizes: making one residue 7% smaller cut one cycle's a hundredfold, and giving fragments that differ only in H their own sizes, in place of one, moved some onsets by over 200 K, in several functionals alike. The model also assumes that H crowds only H, that bare metal atoms crowd only each other, that a co-reactant's own O, N, halogen, Si, B, Al or Zn species crowd only each other (but for O beside a halide or oxide precursor), and that all the rest crowd each other. In DFT's layers those groups do crowd each other. The assumption stands in for a real layer's defects and for reactions on top of it, so the groups' amounts can add up to more than a real face holds. One further run has a single group. Where a layer was calculated in two cells, and its lone fragment binds more strongly in the wider one than in the narrower, that gain is left out, as is any smaller repulsion."}, "checks_against_measurements": ["This model missed our pass mark against published processes (70% of each outcome right, and temperatures within 50 K, better than guessing their median and 75% in order). So did an earlier version, whose cases guided its changes. It ran at its own doses, on flat faces, and is fitted to no case, but wasn't built blind to any. Growth counted, self-limited or not, at any temperature that the paper tried, unless one foreign solid stayed favoured. The figures are rev-vdW-DF2's. Its new cases are too few for a pass. Of 6 processes that grew the metal, it grew it in 3, but all of those are just old cases with one more dose. In 6 that grew an oxide or a nitride, it grew no metal, but nothing else either. For 7 precursors, its temperatures of decomposition were a mean 219 K from the published ones (42% of the absolute temperature; +162 K with its sign), or 120 K (23%; +40 K) if their carbon can become graphite, against 85 K for guessing their median. Many of the published ones are only upper bounds, and one is disputed. On the old cases, which are no test of the changes, it grew the metal in 19 of the 24 that did (RPBE in 4, and rev-vdW-DF2 in 2 if every adsorbate crowds every other), and wrongly in 3 of the 11 that didn't. It was off by 78 K (16%; +58 K) in 18 lowest reported temperatures of growth, against 47 K for guessing, and by 267 K (50%; +255 K) in 8 of decomposition, or 126 K (24%; +37 K) with graphite, against 86 K. Temperatures outside 50 to 650 °C count as those ends, and without graphite 9 of the 15 precursors didn't decompose below 650 °C. Most of the processes that grew the metal burn the ligands of Ru, Rh or Ir, and none confirms the model's growth from a chloride, or of a silicide or an aluminide.", "The model also missed our pass mark on published processes for Co, Cu, Ni, Pt, W and four nitrides, with no silicide or aluminide among them. They were listed beforehand, but the model was then changed after runs on closely related cycles, and a few weren't calculated. In rev-vdW-DF2 it grew the metal in 13 of 15 that did (7 if every adsorbate crowds every other, and 4 in RPBE), though two of those were only a Cu precursor's own decomposition. The count stayed at 13 until more of nitrogen's steps were added, which made it 14, but that came after these results had been seen, so the gain is no test. It grew the metal in just 2 of 12 more that had been set aside as poorer tests. It grew a conducting nitride in 2 of 10 that did, and only from 450 °C. Of 28 that gave an oxide, another nitride or nothing, it wrongly grew the conductor in 11 (4 with that crowding), and nothing in 14. With O₂ or O₃ as the only co-reactant, all 12 processes of Co, Cu, Ni and W really gave oxides, but it gave the metal in 7. It was off by a mean 122 K (23% of the absolute temperature; +89 K with its sign) in 11 lowest reported temperatures of growth, most of all on the nitrides, against 79 K for guessing their median. In 11 temperatures of decomposition, many only bounds and none on Cu or Ni, it was off by 264 K (51%; +264 K), or 135 K (26%; +84 K) with graphite, against 66 K. Those figures count as 650 °C the 2 that didn't grow below that, and the 7 that didn't decompose (1 with graphite).", "Against the tabulated enthalpies of 26 whole reactions of 12 precursors (halides, carbonyls and RuO₄), for each molecule of precursor, the mean absolute error was 1.57 eV (47% of the mean size) in rev-vdW-DF2, 1.59 (47%) in r²SCAN+rVV10, 1.94 (57%) in optB88-vdW and 1.76 (52%) in RPBE. Every one was too far uphill in every method, so the methods' spread doesn't show this error. VASP repeated three of them in all but RPBE, and was a further 0.05 to 0.36 eV uphill (2% to 13% of the error). In rev-vdW-DF2, 93 differences between them of over 0.3 eV (5.1 on average) were 15% off, and 95% had the right sign. So rev-vdW-DF2 missed our pass mark (0.5 eV and 15%). For 3 that burn two precursors' ligands, the mean absolute error was 5.53 eV (8.9% of the mean size) in rev-vdW-DF2, 4.46 (7.1%) in r²SCAN+rVV10, 5.67 (9.1%) in optB88-vdW and 4.88 (7.8%) in RPBE. So rev-vdW-DF2 missed our pass mark (the same).", "Against 15 barriers of small molecules on Ru, Rh, Ir and NiAl, derived from measurements (three are those of functionals that match molecular beams, one of them RPBE), the mean absolute error was 0.41 eV (46% of the mean size) in rev-vdW-DF2, 0.50 (55%) in r²SCAN+rVV10, 0.35 (39%) in optB88-vdW and 0.16 (18%) in RPBE. On average rev-vdW-DF2 put the 7 from the gas 0.56 eV (77%) too low, the 5 splittings on the surface 0.29 eV (31%) too low and the 3 recombinations 0.28 eV (22%) too high. In rev-vdW-DF2, 29 differences between them of over 0.2 eV (0.87 on average) were 58% off, and 86% had the right sign. So rev-vdW-DF2 missed our pass mark (0.2 eV and 25%, with differences under 50% off and 85% right in sign). RPBE met it. Trends between faces are barely tested. No measured case had a halogen, a precursor or a large ligand, or was on Mo or a silicide.", "Against 9 binding energies of H, O and small molecules on Ru, Rh and Ir, derived from measurements, the mean absolute error was 0.33 eV (29% of the mean size) in rev-vdW-DF2, 0.49 (43%) in r²SCAN+rVV10, 0.33 (29%) in optB88-vdW and 0.29 (25%) in RPBE. In rev-vdW-DF2, all of them were too strong. RPBE's error is mostly that of NH₃ and two alkanes, which it binds too weakly or not at all. In rev-vdW-DF2, 7 differences between them of over 0.2 eV (0.61 on average) were 25% off, and 100% had the right sign. So rev-vdW-DF2 missed our pass mark (0.2 eV and 25%, with differences under 50% off and 85% right in sign). Trends between faces are barely tested. No measured case had a halogen, a precursor or a large ligand, or was on Mo or a compound."], "this_network": {"fragments": 71, "steps": {"with a saddle": 84, "with no saddle on their lowest proposed path": 2, "with an estimated top": 2}, "layers": 10}, "how_steps_are_given": "Each functional's list is the reaction energy and the barrier (electronic, in eV), and log10 of the rate constant per second at 200, 300 and 400 °C. All are for the bare face, and count from reactants that lie apart, so crowding changes them. A rate is the constant times each reactant's coverage, and a landing's is for one site at its dose's pressure. The bonds and the prefactor are rev-vdW-DF2's, and the prefactor goes with the electronic barrier at 300 °C. The lists of fastest steps rank only scissions, chosen transfers and desorption, and not additions or most other reverse steps, which may be faster.", "cycle": {"simulation": "rev-vdW-DF2's at 400 °C", "outcome": "no growth of RuAl, with solid C favoured", "route": "A closed route for one unit of film, which doesn't run at any useful rate. It's pieced together from the commonest steps in any of that simulation's cycles, with a preference for taking up a co-reactant and for ordinary by-products.", "net": {"reaction": "Ru(EtCp)2(g) + Al(CH3)3(g) → RuAl(s) + 14/3 CH3CCH(g) + 11/12 C2H4(g) + 7/6 CH4(g)", "electronic energy, and free energy at 200, 300 and 400 °C with each gas at 1 bar, in eV": {"rev-vdW-DF2": [7.33, 3.16, 2.38, 1.6], "r²SCAN+rVV10": [7.74, 3.58, 2.79, 2.02], "optB88-vdW": [7.15, 2.98, 2.19, 1.42], "RPBE": [6.04, 1.88, 1.09, 0.31]}, "agreement": "The functionals agree on the sign at 300 °C, where they differ by up to 1.70 eV, or 80% of its mean size.", "by_other_methods": {"about": "Enthalpy at 298 K, partly from measurement. The gases and the solid's free atoms are in each method, in Gaussians, with rev-vdW-DF2's vibrations. The atoms condense by their elements' measured enthalpies of sublimation (CRC Handbook, 2000), and a compound forms from its elements in rev-vdW-DF2. It has no spin–orbit coupling, whose lowering of a heavy atom would put deposition further downhill. No rate or simulation uses it. Against the tabulated enthalpies of 12 reductions of gaseous halides and oxides by H₂, the mean absolute error was 0.46 eV (20% of the mean size) in ωB97M-V, 0.55 (23%) in ωB97M(2) and 0.35 (15%) in CCSD(T). So ωB97M-V missed our pass mark (0.5 eV and 15%). On the 26 reactions by which the slabs' methods were checked, the mean absolute error was 0.72 eV (21% of the mean size) in ωB97M-V, 0.85 (25%) in ωB97M(2) and 0.32 (9.4%) in CCSD(T). On the 3 that burn ligands, the mean absolute error was 1.68 eV (2.7% of the mean size) in ωB97M-V, 1.68 (2.7%) in ωB97M(2) and 0.32 (2.1%) in CCSD(T) (on the 1 that gave a value). No scored case had Rh or Ir.", "enthalpy_at_25_°C_eV": {"CCSD(T)": 6.93, "ωB97M-V": 6.9, "ωB97M(2)": 7.5}}}, "doses": [{"dose": "Ru(EtCp)2", "sum": "Ru(EtCp)2(g) + Al* + 18 CCHCHCC* → RuAl(s) + 18 CCHCHCHC* + 14/3 CCC*", "steps": [{"step": "Ru(EtCp)2(g) → Ru(EtCp)2*", "rev-vdW-DF2": [-1.3, 0.0, 3.7, 3.6, 3.6], "r²SCAN+rVV10": [-1.5, 0.0, 3.7, 3.6, 3.6], "optB88-vdW": [-1.35, 0.0, 3.7, 3.6, 3.6], "RPBE": [0.49, 0.49, -6.4, -5.5, -4.8]}, {"step": "Ru(EtCp)2* → Ru(cyclo[C(CH2CH2)CHCHCHCH])(EtCp)* + H*", "rev-vdW-DF2": [-1.45, 0.7, 6.2, 7.3, 8.0], "r²SCAN+rVV10": [-1.72, 0.69, 6.3, 7.4, 8.1], "optB88-vdW": [-1.18, 0.8, 5.1, 6.4, 7.2], "RPBE": [-0.35, 1.01, 2.9, 4.6, 5.7], "bonds_at_the_saddle": "C–H 1.61 Å", "log10_prefactor": 13.4}, {"step": "Ru(cyclo[C(CH2CH2)CHCHCHCH])(EtCp)* → Ru(EtCp)* + cyclo[C(CH2CH2)CHCHCHCH]*", "rev-vdW-DF2": [-0.63, 0.61, 6.7, 7.9, 8.7], "r²SCAN+rVV10": [-0.7, 0.68, 5.9, 7.3, 8.2], "optB88-vdW": [-0.63, 0.56, 7.2, 8.3, 9.1], "RPBE": [-0.8, 0.59, 6.9, 8.1, 8.9], "bonds_at_the_saddle": "Ru–C 2.72 Å", "log10_prefactor": 13.3}, {"step": "Ru(EtCp)* → Ru(cyclo[C(CH2CH2)CHCHCHCH])* + H*", "rev-vdW-DF2": [0.04, 0.64, 6.7, 7.7, 8.4], "r²SCAN+rVV10": [-0.17, 0.63, 6.9, 7.8, 8.5], "optB88-vdW": [0.26, 0.75, 5.6, 6.8, 7.6], "RPBE": [0.46, 0.84, 4.6, 5.9, 6.9], "bonds_at_the_saddle": "C–H 1.59 Å", "log10_prefactor": 13.3}, {"step": "Ru(cyclo[C(CH2CH2)CHCHCHCH])* → Ru* + cyclo[C(CH2CH2)CHCHCHCH]*", "note": "Its top is the highest of several saddles.", "rev-vdW-DF2": [0.65, 1.47, -2.3, 0.4, 2.4], "r²SCAN+rVV10": [0.75, 1.71, -4.8, -1.6, 0.6], "optB88-vdW": [0.7, 1.33, -0.8, 1.7, 3.5], "RPBE": [0.97, 1.65, -4.3, -1.2, 1.0], "bonds_at_the_saddle": "Ru–C 2.96 Å", "log10_prefactor": 13.4}, {"step": "cyclo[C(CH2CH2)CHCHCHCH]* → cyclo[C(CHCH2)CHCHCHCH]* + H*", "times": "2", "rev-vdW-DF2": [-0.67, 0.23, 11.5, 11.8, 11.9], "r²SCAN+rVV10": [-0.78, 0.17, 12.2, 12.3, 12.4], "optB88-vdW": [-0.59, 0.32, 10.5, 10.9, 11.2], "RPBE": [-0.57, 0.31, 10.7, 11.0, 11.3], "bonds_at_the_saddle": "C–H 1.42 Å", "log10_prefactor": 13.8}, {"step": "cyclo[C(CHCH2)CHCHCHCH]* → cyclo[C(CHCH)CHCHCHCH]* + H*", "times": "2", "rev-vdW-DF2": [-0.21, 0.23, 11.6, 11.9, 12.1], "r²SCAN+rVV10": [-0.25, 0.25, 11.4, 11.7, 12.0], "optB88-vdW": [-0.18, 0.28, 11.2, 11.5, 11.8], "RPBE": [-0.18, 0.26, 11.3, 11.6, 11.9], "bonds_at_the_saddle": "C–H 1.57 Å", "log10_prefactor": 13.9}, {"step": "cyclo[C(CHCH)CHCHCHCH]* → cyclo[C(CHC)CHCHCHCH]* + H*", "times": "2", "rev-vdW-DF2": [-0.06, 0.59, 8.2, 9.0, 9.7], "r²SCAN+rVV10": [-0.18, 0.51, 9.0, 9.7, 10.3], "optB88-vdW": [-0.02, 0.68, 7.1, 8.2, 9.0], "RPBE": [-0.02, 0.64, 7.6, 8.6, 9.3], "bonds_at_the_saddle": "C–H 1.44 Å", "log10_prefactor": 14.2}, {"step": "cyclo[C(CHC)CHCHCHCH]* → cyclo[C(CC)CHCHCHCH]* + H*", "times": "2", "rev-vdW-DF2": [0.04, 0.75, 6.2, 7.4, 8.3], "r²SCAN+rVV10": [-0.11, 0.71, 6.6, 7.7, 8.5], "optB88-vdW": [0.11, 0.8, 5.7, 7.0, 7.9], "RPBE": [0.13, 0.82, 5.4, 6.8, 7.7], "bonds_at_the_saddle": "C–H 1.67 Å", "log10_prefactor": 14.0}, {"step": "cyclo[C(CC)CHCHCHCH]* → cyclo[C(CC)CCHCHCH]* + H*", "times": "2", "rev-vdW-DF2": [0.0, 0.57, 8.2, 9.1, 9.7], "r²SCAN+rVV10": [-0.19, 0.46, 9.4, 10.0, 10.5], "optB88-vdW": [0.06, 0.63, 7.6, 8.6, 9.3], "RPBE": [-0.01, 0.54, 8.5, 9.3, 9.9], "bonds_at_the_saddle": "C–H 1.59 Å", "log10_prefactor": 14.1}, {"step": "cyclo[C(CC)CCHCHCH]* → CCHCHCHCCC*", "times": "2", "rev-vdW-DF2": [0.16, 1.02, 4.0, 5.8, 7.1], "r²SCAN+rVV10": [0.25, 1.14, 2.7, 4.7, 6.2], "optB88-vdW": [-0.01, 0.93, 5.0, 6.6, 7.7], "RPBE": [-0.07, 1.08, 3.4, 5.3, 6.6], "bonds_at_the_saddle": "C–C 2.06 Å", "log10_prefactor": 14.8}, {"step": "CCHCHCHCCC* → CCHCHCHC* + C2*", "times": "2", "rev-vdW-DF2": [-0.27, 0.66, 6.4, 7.5, 8.4], "r²SCAN+rVV10": [-0.36, 0.67, 6.3, 7.5, 8.3], "optB88-vdW": [-0.27, 0.71, 5.9, 7.1, 8.0], "RPBE": [-0.12, 0.73, 5.7, 6.9, 7.9], "bonds_at_the_saddle": "C–C 1.90 Å", "log10_prefactor": 13.4}, {"step": "CCHCHCC* → CCHCHC* + C*", "times": "2", "rev-vdW-DF2": [-0.14, 1.22, 0.3, 2.6, 4.1], "r²SCAN+rVV10": [-0.25, 1.09, 1.7, 3.7, 5.1], "optB88-vdW": [-0.09, 1.31, -0.6, 1.8, 3.5], "RPBE": [-0.17, 1.28, -0.3, 2.0, 3.7], "bonds_at_the_saddle": "C–C 2.06 Å", "log10_prefactor": 13.3}, {"step": "CCHCHC* → 2 CHC*", "times": "2", "rev-vdW-DF2": [0.33, 1.13, 2.0, 4.0, 5.4], "r²SCAN+rVV10": [0.19, 1.11, 2.2, 4.2, 5.6], "optB88-vdW": [0.37, 1.22, 1.1, 3.2, 4.8], "RPBE": [0.55, 1.21, 1.1, 3.3, 4.8], "bonds_at_the_saddle": "C–C 2.16 Å", "log10_prefactor": 13.9}, {"step": "CHC* → C2* + H*", "times": "4", "rev-vdW-DF2": [0.3, 1.2, 2.0, 4.0, 5.5], "r²SCAN+rVV10": [0.21, 1.2, 2.0, 4.0, 5.5], "optB88-vdW": [0.31, 1.24, 1.6, 3.7, 5.2], "RPBE": [0.38, 1.21, 2.0, 4.0, 5.5], "bonds_at_the_saddle": "C–H 1.50 Å", "log10_prefactor": 14.6}, {"step": "CCHCHCC* + H* → CCHCHCHC*", "times": "16", "rev-vdW-DF2": [-0.33, 0.96, 3.2, 5.0, 6.3], "r²SCAN+rVV10": [-0.19, 0.99, 2.9, 4.7, 6.0], "optB88-vdW": [-0.42, 1.0, 2.8, 4.6, 6.0], "RPBE": [-0.56, 0.94, 3.4, 5.2, 6.4], "bonds_at_the_saddle": "C–H 1.53 Å", "log10_prefactor": 13.4}, {"step": "C2* → 2 C*", "times": "4/3", "rev-vdW-DF2": [-0.73, 1.11, 1.5, 3.5, 4.9], "r²SCAN+rVV10": [-0.88, 1.13, 1.3, 3.4, 4.8], "optB88-vdW": [-0.63, 1.2, 0.5, 2.7, 4.2], "RPBE": [-0.8, 1.32, -0.7, 1.7, 3.4], "bonds_at_the_saddle": "C–C 1.94 Å", "log10_prefactor": 13.3}, {"step": "C2* + C* → CCC*", "times": "14/3", "rev-vdW-DF2": [0.3, 1.3, -0.9, 1.5, 3.2], "r²SCAN+rVV10": [0.37, 1.39, -1.9, 0.7, 2.5], "optB88-vdW": [0.32, 1.32, -1.2, 1.3, 3.0], "RPBE": [0.2, 1.22, -0.1, 2.1, 3.7], "bonds_at_the_saddle": "C–C 1.98 Å", "log10_prefactor": 12.9}, {"step": "Ru* → Ru(s)", "reaction_energy_eV": {"rev-vdW-DF2": -1.53, "r²SCAN+rVV10": -1.58, "optB88-vdW": -1.46, "RPBE": -1.42}}, {"step": "Ru(s) + Al* → RuAl(s)", "reaction_energy_eV": {"rev-vdW-DF2": -0.38, "r²SCAN+rVV10": -0.54, "optB88-vdW": -0.37, "RPBE": -0.63}}]}, {"dose": "Al(CH3)3", "sum": "Al(CH3)3(g) + 18 CCHCHCHC* + 14/3 CCC* → Al* + 18 CCHCHCC* + 14/3 CH3CCH(g) + 11/12 C2H4(g) + 7/6 CH4(g)", "steps": [{"step": "Al(CH3)3(g) → Al(CH3)3*", "rev-vdW-DF2": [-1.85, 0.0, 5.0, 4.9, 4.9], "r²SCAN+rVV10": [-2.16, 0.0, 5.0, 4.9, 4.9], "optB88-vdW": [-1.77, 0.0, 5.0, 4.9, 4.9], "RPBE": [-0.73, 0.0, 5.0, 4.9, 4.8]}, {"step": "Al(CH3)3* → Al(CH3)2* + CH3*", "note": "In DFT further bonds parted beyond its top.", "rev-vdW-DF2": [-0.37, 0.09, 11.5, 11.6, 11.7], "r²SCAN+rVV10": [-0.41, 0.11, 11.2, 11.4, 11.5], "optB88-vdW": [-0.26, 0.11, 11.2, 11.4, 11.5], "RPBE": [-0.27, 0.11, 11.2, 11.4, 11.5], "bonds_at_the_saddle": "Al–C 2.38 Å", "log10_prefactor": 12.4}, {"step": "CCHCHCHC* → CCHCHCC* + H*", "times": "18", "rev-vdW-DF2": [0.33, 1.29, 1.2, 3.3, 4.8], "r²SCAN+rVV10": [0.19, 1.18, 2.3, 4.2, 5.6], "optB88-vdW": [0.42, 1.42, -0.3, 2.1, 3.8], "RPBE": [0.56, 1.5, -1.1, 1.4, 3.2], "bonds_at_the_saddle": "C–H 1.53 Å", "log10_prefactor": 14.6}, {"step": "Al(CH3)2* → Al(CH3)* + CH3*", "note": "Its lowest proposed path had no saddle. Any further barrier is the height of a pose on that path over the lowest one.", "rev-vdW-DF2": [-0.22, 0.0, 12.2, 12.2, 12.2], "r²SCAN+rVV10": [-0.26, 0.0, 12.2, 12.2, 12.2], "optB88-vdW": [-0.15, 0.0, 12.2, 12.2, 12.2], "RPBE": [-0.13, 0.0, 12.2, 12.2, 12.2], "log10_prefactor": 12.2}, {"step": "Al(CH3)* → Al* + CH3*", "rev-vdW-DF2": [0.32, 0.88, 2.7, 4.2, 5.3], "r²SCAN+rVV10": [0.33, 0.97, 1.7, 3.4, 4.7], "optB88-vdW": [0.43, 0.94, 2.0, 3.7, 4.9], "RPBE": [0.76, 1.21, -0.9, 1.3, 2.9], "bonds_at_the_saddle": "Al–C 2.45 Å", "log10_prefactor": 12.0}, {"step": "CH3* → CH2* + H*", "times": "11/6", "rev-vdW-DF2": [-0.27, 0.3, 10.8, 11.2, 11.5], "r²SCAN+rVV10": [-0.37, 0.31, 10.6, 11.1, 11.4], "optB88-vdW": [-0.24, 0.33, 10.4, 10.9, 11.2], "RPBE": [-0.24, 0.32, 10.6, 11.1, 11.4], "bonds_at_the_saddle": "C–H 1.59 Å", "log10_prefactor": 13.8}, {"step": "CCC* + H* → CHCC*", "times": "14/3", "rev-vdW-DF2": [-0.17, 0.74, 5.5, 6.9, 7.9], "r²SCAN+rVV10": [-0.06, 0.83, 4.5, 6.1, 7.2], "optB88-vdW": [-0.23, 0.75, 5.4, 6.8, 7.8], "RPBE": [-0.24, 0.74, 5.5, 6.9, 7.9], "bonds_at_the_saddle": "C–H 1.55 Å", "log10_prefactor": 13.4}, {"step": "CHCC* + H* → CH2CC*", "times": "14/3", "rev-vdW-DF2": [0.17, 0.64, 6.0, 7.3, 8.1], "r²SCAN+rVV10": [0.34, 0.75, 4.9, 6.3, 7.3], "optB88-vdW": [0.1, 0.65, 5.9, 7.2, 8.1], "RPBE": [0.06, 0.63, 6.2, 7.4, 8.3], "bonds_at_the_saddle": "C–H 1.52 Å", "log10_prefactor": 12.9}, {"step": "CH2CC* + H* → CH3CC*", "times": "14/3", "rev-vdW-DF2": [-0.13, 0.63, 6.2, 7.5, 8.3], "r²SCAN+rVV10": [-0.04, 0.66, 6.0, 7.2, 8.1], "optB88-vdW": [-0.2, 0.65, 6.0, 7.3, 8.2], "RPBE": [-0.21, 0.61, 6.5, 7.7, 8.5], "bonds_at_the_saddle": "C–H 1.61 Å", "log10_prefactor": 13.0}, {"step": "CH3CC* + H* → CH3CCH*", "times": "14/3", "rev-vdW-DF2": [-0.25, 0.81, 5.9, 7.4, 8.5], "r²SCAN+rVV10": [-0.18, 0.96, 4.3, 6.1, 7.4], "optB88-vdW": [-0.28, 0.82, 5.8, 7.3, 8.4], "RPBE": [-0.3, 0.61, 8.1, 9.2, 10.0], "bonds_at_the_saddle": "C–H 1.48 Å", "log10_prefactor": 14.5}, {"step": "CH3CCH* → CH3CCH(g)", "times": "14/3", "rev-vdW-DF2": [3.05, 3.05, -14.2, -8.7, -4.8], "r²SCAN+rVV10": [3.35, 3.35, -17.5, -11.4, -7.1], "optB88-vdW": [2.9, 2.9, -12.7, -7.4, -3.7], "RPBE": [2.11, 2.11, -4.2, -0.4, 2.2], "log10_prefactor": 18.1}, {"step": "2 CH2* → C2H4*", "times": "11/12", "rev-vdW-DF2": [-0.3, 0.94, 3.0, 4.7, 5.9], "r²SCAN+rVV10": [-0.16, 0.98, 2.6, 4.4, 5.6], "optB88-vdW": [-0.33, 0.96, 2.8, 4.5, 5.7], "RPBE": [-0.37, 1.06, 1.8, 3.7, 5.0], "bonds_at_the_saddle": "C–C 2.20 Å", "log10_prefactor": 13.0}, {"step": "C2H4* → C2H4(g)", "times": "11/12", "rev-vdW-DF2": [1.37, 1.37, 2.3, 4.8, 6.5], "r²SCAN+rVV10": [1.56, 1.56, 0.3, 3.1, 5.1], "optB88-vdW": [1.26, 1.26, 3.5, 5.8, 7.3], "RPBE": [0.63, 0.63, 10.2, 11.3, 12.0], "log10_prefactor": 16.8}, {"step": "CH3* + H* → CH4*", "times": "7/6", "rev-vdW-DF2": [0.2, 0.79, 5.4, 7.0, 8.2], "r²SCAN+rVV10": [0.37, 0.97, 3.5, 5.5, 6.8], "optB88-vdW": [0.04, 0.73, 6.1, 7.6, 8.7], "RPBE": [-0.13, 0.62, 7.3, 8.6, 9.5], "bonds_at_the_saddle": "C–H 1.55 Å", "log10_prefactor": 14.0}, {"step": "CH4* → CH4(g)", "times": "7/6", "rev-vdW-DF2": [0.2, 0.2, 11.3, 11.5, 11.6], "r²SCAN+rVV10": [0.25, 0.25, 10.7, 11.0, 11.2], "optB88-vdW": [0.22, 0.22, 11.0, 11.3, 11.4], "RPBE": [-0.13, 0.0, 13.0, 13.1, 13.1], "log10_prefactor": 13.2}]}]}, "competing_reactions": {"fastest_steps_of_each_reactant_and_ligand": {"Ru(EtCp)2*": [{"step": "Ru(EtCp)2* → Ru(cyclo[C(CH2CH2)CHCHCHCH])(EtCp)* + H*", "values": "as above"}, {"step": "Ru(EtCp)2* → Ru(EtCp)2(g)", "rev-vdW-DF2": [1.3, 1.3, 4.1, 6.5, 8.2], "r²SCAN+rVV10": [1.5, 1.5, 1.9, 4.7, 6.6], "optB88-vdW": [1.35, 1.35, 3.5, 6.0, 7.8], "RPBE": [-0.49, 0.0, 13.0, 13.1, 13.1], "log10_prefactor": 17.9}, {"step": "Ru(EtCp)2* → Ru(EtCp)* + (EtCp)*", "rev-vdW-DF2": [-1.84, -6.2, -2.8, -0.4], "r²SCAN+rVV10": [-2.02, 1.97, -6.8, -3.3, -0.8], "optB88-vdW": [-1.7, 1.93, -6.4, -3.0, -0.5], "RPBE": [-1.18, 2.21, -9.4, -5.5, -2.7], "bonds_at_the_saddle": "Ru–C 2.25 Å", "log10_prefactor": 14.0}], "Al(CH3)3*": [{"step": "Al(CH3)3* → Al(CH3)2* + CH3*", "values": "as above"}, {"step": "Al(CH3)3* → Al(CH3)3(g)", "rev-vdW-DF2": [1.85, 1.85, -0.7, 2.6, 4.9], "r²SCAN+rVV10": [2.16, 2.16, -4.0, -0.2, 2.5], "optB88-vdW": [1.77, 1.77, 0.2, 3.3, 5.5], "RPBE": [0.73, 0.73, 11.3, 12.5, 13.1], "log10_prefactor": 18.9}], "(EtCp)*": [{"step": "(EtCp)* → cyclo[C(CH2CH2)CHCHCHCH]* + H*", "rev-vdW-DF2": [-0.24, 0.5, 8.4, 9.1, 9.6], "r²SCAN+rVV10": [-0.39, 0.47, 8.7, 9.4, 9.8], "optB88-vdW": [-0.11, 0.6, 7.3, 8.2, 8.9], "RPBE": [0.03, 0.68, 6.4, 7.5, 8.3], "bonds_at_the_saddle": "C–H 1.55 Å", "log10_prefactor": 13.5}], "CH3*": [{"step": "CH3* → CH2* + H*", "values": "as above"}, {"step": "CH3* → CH3(g)", "rev-vdW-DF2": [2.2, 2.2, -6.2, -2.2, 0.5], "r²SCAN+rVV10": [2.17, 2.17, -5.8, -1.9, 0.8], "optB88-vdW": [2.08, 2.08, -4.8, -1.1, 1.5], "RPBE": [1.58, 1.58, 0.4, 3.2, 5.2], "log10_prefactor": 17.1}]}, "the_precursor_alone": {"about": "One dose and purge of the precursor on the clean face at 400 °C, in rev-vdW-DF2's simulation.", "gases_given_off_less_taken_up_per_nm2": {"H2(g)": 4.7, "Ru(EtCp)2(g)": -0.52}, "left_on_each_nm2": {"C*": 3.0, "CCCC*": 1.0, "Al*": 0.17, "CCC*": 0.053}, "one_of_its_routes": "Ru(EtCp)2(g) → Ru(s) + 7/2 CCCC* + 9 H2(g)", "steps": [{"step": "Ru(EtCp)2(g) → Ru(EtCp)2*", "values": "as above"}, {"step": "Ru(EtCp)2* → Ru(cyclo[C(CH2CH2)CHCHCHCH])(EtCp)* + H*", "values": "as above"}, {"step": "Ru(cyclo[C(CH2CH2)CHCHCHCH])(EtCp)* → Ru(EtCp)* + cyclo[C(CH2CH2)CHCHCHCH]*", "values": "as above"}, {"step": "Ru(EtCp)* → Ru(cyclo[C(CH2CH2)CHCHCHCH])* + H*", "values": "as above"}, {"step": "Ru(cyclo[C(CH2CH2)CHCHCHCH])* → Ru* + cyclo[C(CH2CH2)CHCHCHCH]*", "values": "as above"}, {"step": "cyclo[C(CH2CH2)CHCHCHCH]* → cyclo[C(CHCH2)CHCHCHCH]* + H*", "times": "2", "values": "as above"}, {"step": "cyclo[C(CHCH2)CHCHCHCH]* → cyclo[C(CHCH)CHCHCHCH]* + H*", "times": "2", "values": "as above"}, {"step": "cyclo[C(CHCH)CHCHCHCH]* → cyclo[C(CHC)CHCHCHCH]* + H*", "times": "2", "values": "as above"}, {"step": "cyclo[C(CHC)CHCHCHCH]* → cyclo[C(CC)CHCHCHCH]* + H*", "times": "2", "values": "as above"}, {"step": "cyclo[C(CC)CHCHCHCH]* → cyclo[C(CC)CCHCHCH]* + H*", "times": "2", "values": "as above"}, {"step": "cyclo[C(CC)CCHCHCH]* → CCHCHCHCCC*", "times": "2", "values": "as above"}, {"step": "CCHCHCHCCC* → CCHCHCHC* + C2*", "times": "2", "values": "as above"}, {"step": "CCHCHCHC* → CCHCHCC* + H*", "times": "2", "values": "as above"}, {"step": "CCHCHCC* → CCHCHC* + C*", "times": "2", "values": "as above"}, {"step": "CCHCHC* → 2 CHC*", "times": "2", "values": "as above"}, {"step": "CHC* → C2* + H*", "times": "4", "values": "as above"}, {"step": "C2* → 2 C*", "times": "5/2", "values": "as above"}, {"step": "C2* + C* → CCC*", "times": "7/2", "values": "as above"}, {"step": "CCC* + C* → CCCC*", "times": "7/2", "rev-vdW-DF2": [0.07, 1.35, -1.5, 1.0, 2.8], "r²SCAN+rVV10": [0.18, 1.47, -2.8, 0.0, 1.9], "optB88-vdW": [0.06, 1.36, -1.6, 0.9, 2.7], "RPBE": [0.12, 1.35, -1.5, 1.0, 2.8], "bonds_at_the_saddle": "C–C 1.96 Å", "log10_prefactor": 12.9}, {"step": "2 H* → H2*, with no saddle by assumption", "times": "9", "note": "Many starts of H2* fell apart as they relaxed on the learned potential PET-MAD, so the simulation lets it split and rejoin with no saddle, beside any path that has one. DFT didn't test that.", "reaction_energy_eV": {"rev-vdW-DF2": 0.52, "r²SCAN+rVV10": 0.66, "optB88-vdW": 0.5, "RPBE": 0.49}}, {"step": "H2* → H2(g)", "times": "9", "rev-vdW-DF2": [0.78, 0.78, 6.4, 7.8, 8.7], "r²SCAN+rVV10": [0.94, 0.94, 4.7, 6.4, 7.5], "optB88-vdW": [0.69, 0.69, 7.4, 8.6, 9.4], "RPBE": [0.56, 0.56, 8.7, 9.7, 10.4], "log10_prefactor": 14.7}, {"step": "Ru* → Ru(s)", "values": "as above"}]}, "by_thermodynamics": {"about": "Each reactant's most favourable overall reaction by itself or with the film, whatever its rate, among the calculated solids and this network's gases, by rev-vdW-DF2's free energy at 300 °C.", "Ru(EtCp)2": {"reaction": "Ru(EtCp)2(g) → Ru(s) + 19/2 C(s) + 9/2 CH4(g)", "electronic energy, and free energy at 200, 300 and 400 °C with each gas at 1 bar, in eV": {"rev-vdW-DF2": [-4.77, -7.06, -7.48, -7.89], "r²SCAN+rVV10": [-4.83, -7.13, -7.55, -7.95], "optB88-vdW": [-4.96, -7.26, -7.68, -8.08], "RPBE": [-3.83, -6.12, -6.54, -6.95]}, "agreement": "The functionals agree on the sign at 300 °C, where they differ by up to 1.14 eV, or 16% of its mean size."}, "Al(CH3)3": {"reaction": "2 RuAl(s) + Al(CH3)3(g) → Ru2Al3(s) + 3/4 C(s) + 9/4 CH4(g)", "electronic energy, and free energy at 200, 300 and 400 °C with each gas at 1 bar, in eV": {"rev-vdW-DF2": [-2.11, -2.4, -2.47, -2.52], "r²SCAN+rVV10": [-2.29, -2.58, -2.64, -2.7], "optB88-vdW": [-1.95, -2.24, -2.3, -2.36], "RPBE": [-1.98, -2.27, -2.34, -2.4]}, "agreement": "The functionals agree on the sign at 300 °C, where they differ by up to 0.34 eV, or 14% of its mean size."}}, "decomposition_in_the_gas": {"method": "Single points in Gaussian bases in our DFT code, on PBE0-D3(BJ) structures, for the single steps that a search with the learned potential OrbMol-v2 found likeliest. Saddles have transition-state theory's rates, and bonds that break without one a ceiling, from rejoining at every collision. The rates are for 10 Pa of the vapour in 100 Pa of N2, and are forward ones alone, so less is lost where the products rejoin. Surfaces, chains and routes of several steps aren't counted, and can be far faster. Against 5 measured rates of silanes' and aluminium alkyls' eliminations at high pressure, the rates were off by a mean factor of 18.1 in ωB97M-V, 19.8 in PBE0-D3(BJ) and 86.0 in r²SCAN-D4. As free-energy barriers, in ωB97M-V, 8 differences between them of over 0.2 eV (0.68 on average) were 29% off, and 100% had the right sign. So ωB97M-V missed our pass mark (tenfold, with differences under 50% off and 85% right in sign). No transition metal's rate was checked, nor the slowing at low pressure. These rates aren't in the simulation.", "Ru(EtCp)2": {"fastest_at_400_°C": "Ru(EtCp)2 → Ru(cyclo[C(CH2)CHCHCHCH])(EtCp) + CH3", "log10 of a ceiling on the calculated channels' forward rate per second at 200, 300 and 400 °C": {"ωB97M-V": [-18.3, -11.7, -7.0], "PBE0-D3(BJ)": [-16.8, -10.4, -5.9], "r²SCAN-D4": [-13.3, -7.5, -3.5], "ωB97M(2)": [-18.6, -11.9, -7.2], "CCSD(T)": [-17.8, -11.2, -6.6]}}, "Al(CH3)3": {"fastest_at_400_°C": "Al(CH3)3 → Al(CH3)2 + CH3", "log10 of a ceiling on the calculated channels' forward rate per second at 200, 300 and 400 °C": {"ωB97M-V": [-21.6, -14.8, -9.9], "PBE0-D3(BJ)": [-18.9, -12.6, -8.1], "r²SCAN-D4": [-17.6, -11.4, -7.1], "ωB97M(2)": [-21.1, -14.3, -9.6], "CCSD(T)": [-20.3, -13.7, -9.0]}}}}, "simulated_growth": {"about": "Simulated every 25 °C. Growth is the metal's atoms a nm² in the last cycle, and counts from 0.15. It's unlimited, as in chemical vapour deposition, if it's over 30 or if a dose of the precursor by itself still deposits over a quarter as much after 200 to 1,900 s of it, on the shared steps, which lack any traps or routes that this cycle's add. That deposit may then still be changing, by tenfold or more. What one reactant deposits otherwise is named at about that share, and etching is a net loss of the metal. Such rates assume an endless supply of gas. Self-limited growth needn't be saturated, since the cycle may clear the residues that stop a reactant by itself. A window is where growth is self-limited, the metal's share of the deposit is within 9 at.% of the film's, the precursor doesn't go on depositing with its residues, and no foreign solid is named. One is named only if it's favoured at the end of every dose (in unlimited growth, of the precursor's), among the elements and the incomplete set of compounds, nearly all binary, that were calculated. The face also has to hold over one atom a nm² of each of its foreign elements, even if only in whole ligands, so a solid may be favoured within a window too. Of several, the one that gains most for each of its atoms is named, though another may be more stable. All four functionals put every checked deposition from a halide, a carbonyl or RuO4 too far uphill, by about half of its enthalpy's mean size, so a lack of growth, or etching, may be false even where they agree.", "doubt": "The precursor's carbon has no sink in the model's main runs, so any that stays shuts the face, and limits the growth by assumption. A lack of deposition by the precursor alone, or a window's upper end, is therefore no sign that it's stable. In the other limit, if its carbon can also become graphite with no barrier, which may be too easy, the precursor alone first goes on depositing at 225 °C in rev-vdW-DF2. Only bare C atoms and chains become graphite, so any other fragments can jam the face, and delay that by over 100 K.", "rev-vdW-DF2": {"outcomes": {"50 to 650 °C": "no growth of RuAl, with solid C favoured"}, "°C": [100, 150, 200, 250, 300, 350, 400], "Ru in a cycle": [0, 0, 0, 0, 0, 0, 0], "Al in a cycle": [0, 0, 0, 0, 0, 0, 0], "Ru from the precursor alone, with no sink for its carbon": [0, 0, 0.016, 0, 0, 0, 0], "Ru from the precursor alone, if its residues can form solids, and its carbon graphite, with no barrier": [0, 0, 0.077, 1.8, 14, 100, 410], "C left in broken ligands by its first dose": [18, 19, 19, 19, 16, 11, 7.2], "at_400_°C_where_the_cycles_give_no_growth": {"left_on_each_nm2": {"Al(CH3)*": 7.8, "CCHCHCHC*": 2.8, "CCHCCC*": 0.9, "Al*": 0.82}, "most_limiting_step": "None was confirmed. Making Al(CH3)* + H* → Al* + CH4* ten times faster both ways raises the growth a few cycles later from 5.4e-07 to 4.1e-06, the most of 12 tried that pile up no residue, but that gain fades. Over the last 20 of 200 more cycles the mean growth is 5.3e-07 with that haste, and 2.6e-07 without. No other step was followed so long."}}, "r²SCAN+rVV10": {"outcomes": {"50 to 650 °C": "no growth of RuAl, with solid C favoured"}, "°C": [100, 150, 200, 250, 300, 350, 400], "Ru in a cycle": [0, 0, 0, 0, 0, 0, 0], "Al in a cycle": [0, 0, 0, 0, 0, 0, 0], "Ru from the precursor alone, with no sink for its carbon": [0, 0, 0, 0.0059, 0, 0, 0], "Ru from the precursor alone, if its residues can form solids, and its carbon graphite, with no barrier": [0, 0, 0, 0.014, 0.37, 3.6, 16], "C left in broken ligands by its first dose": [18, 17, 18, 17, 16, 14, 12], "at_400_°C_where_the_cycles_give_no_growth": {"left_on_each_nm2": {"Al(CH3)*": 7.9, "CCHCHCHC*": 1.4, "CCHCCC*": 1.3, "CCCC*": 1.2}, "most_limiting_step": "Al(CH3)* + H* → Al* + CH4*, in the dose and purge of Al(CH3)3. Its barrier on the bare face is 1.89 eV. Made ten times faster both ways, it raises the growth a few cycles later from 4.4e-07 to 3.9e-06, the most of 11 tried that pile up no residue. Over the last 20 of 200 more cycles the mean growth is 1.3e-06 with that haste, and 2.6e-07 without."}}, "optB88-vdW": {"outcomes": {"50 to 650 °C": "no growth of RuAl, with solid C favoured"}, "°C": [100, 150, 200, 250, 300, 350, 400], "Ru in a cycle": [0, 0, 0, 0, 0, 0, 0], "Al in a cycle": [0, 0, 0, 0, 0, 0, 0], "Ru from the precursor alone, with no sink for its carbon": [0, 0.014, 0, 0, 0, 0, 0], "Ru from the precursor alone, if its residues can form solids, and its carbon graphite, with no barrier": [0, 0.016, 0.12, 2.5, 17, 160, 780], "still_changing_in_the_last_cycle": "650 °C", "C left in broken ligands by its first dose": [9.7, 13, 18, 20, 17, 11, 7.5], "at_400_°C_where_the_cycles_give_no_growth": {"left_on_each_nm2": {"Al(CH3)*": 7.9, "CCHCHCHC*": 2.8, "Al*": 1.3, "CCHCCC*": 0.73}, "most_limiting_step": "Al(CH3)* + H* → Al* + CH4*, in the dose and purge of Al(CH3)3. Its barrier on the bare face is 1.75 eV. Made ten times faster both ways, it raises the growth a few cycles later from 6.2e-08 to 5.8e-07, the most of 14 tried that pile up no residue. Over the last 20 of 200 more cycles the mean growth is 2.1e-07 with that haste, and 3.6e-08 without."}}, "RPBE": {"outcomes": {"50 to 650 °C": "no growth of RuAl, with solid C favoured"}, "°C": [100, 150, 200, 250, 300, 350, 400], "Ru in a cycle": [0, 0, 0, 0, 0, 0, 0], "Al in a cycle": [0, 0, 0, 0, 0, 0, 0], "Ru from the precursor alone, with no sink for its carbon": [0, 0, 0, 0, 0, 0, 0], "Ru from the precursor alone, if its residues can form solids, and its carbon graphite, with no barrier": [0, 0, 0, 0, 0, 0, 0], "C left in broken ligands by its first dose": [0, 0, 0, 0, 0, 0, 0], "at_400_°C_where_the_cycles_give_no_growth": {"left_on_each_nm2": {"Al(CH3)*": 5.9, "Al*": 3.5, "CCHCHCHC*": 1.4, "CCHCCC*": 1.4}}}, "rev-vdW-DF2, if every adsorbate crowds every other": {"50 to 650 °C": "no growth of RuAl, with solid C favoured"}}, "one_simulated_cycle": {"about": "Cycle 100 of rev-vdW-DF2's simulation at 400 °C, on each nm². Only the largest amounts are given.", "doses": [{"dose": "Ru(EtCp)2", "gases_given_off_less_taken_up": {}, "left_after_its_purge": {"Al(CH3)*": 7.8, "CCHCHCHC*": 2.8, "CCHCCC*": 0.9, "Al*": 0.82, "CCHCHCC*": 0.48, "CCCC*": 0.16}, "change_in_solids": {}}, {"dose": "Al(CH3)3", "gases_given_off_less_taken_up": {}, "left_after_its_purge": {"Al(CH3)*": 7.8, "CCHCHCHC*": 2.8, "CCHCCC*": 0.9, "Al*": 0.82, "CCHCHCC*": 0.48, "CCCC*": 0.16}, "change_in_solids": {}}]}, "simulated_window_up_to_400_°C": {"rev-vdW-DF2": "none", "r²SCAN+rVV10": "none", "optB88-vdW": "none", "RPBE": "none", "agreement": "No functional has one.", "rev-vdW-DF2, if every adsorbate crowds every other": "none"}}